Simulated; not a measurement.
{"formula": "V2O3(OH)2", "space_group": "C2/m", "property": "relaxed structure and formation energy", "method": {"name": "r²SCAN+U+rVV10 (U = 1 eV on V)", "program": "dft", "known_error": "On oxides and halides with a U in our tests, it missed measured formation enthalpies by 0.03 eV per atom and volumes by 2% on average. Its competing phases and elements may have used any of our builds. Put on one zero, their energies agreed within 0.13 meV per atom in nine of ten, but about one magnetic run in fifty ended in another state."}, "notes": ["A learned potential took the relaxation's first steps, and DFT finished it. No distortion of lower symmetry was looked for, except any that an order of spins or orbitals brings, so the crystal may be unstable against one.", "The hull is built from a list of measured and predicted phases of these elements, in the same method. Most of those were relaxed by a learned potential and then loosely by DFT, which in a few left the potential's cell as it was.", "The energies of the metals with a U, and of O₂, F₂ and Cl₂, each have a shift that is fitted to measured formation enthalpies.", "The formation energy leaves out zero-point energy, which matters with so much hydrogen.", "A label such as O1 counts that element's sites, in the structure's order.", "The formation energy is relative to V's fitted energy, O₂'s fitted energy and H₂ molecules.", "Our list of phases has no other structure of this formula, so none was compared.", "In our tests on six oxides and oxyhalides of Ti or V with one d electron, the gap in r²SCAN with a U was 0.1 to 0.7 eV too narrow in three, but about 0.8 too wide in the three whose measured gaps are only 0.1 to 0.2 eV.", "r²SCAN+U+rVV10 can choose the wrong magnetic order, or give one to a crystal that really has none.", "A U can give moments to a compound with one d electron that really has none, as it does the metal SrVO₃, and VO₂, whose ions really pair."], "caution": "Some of these results are doubtful; see the notes after them.", "values": {"formation_energy_eV_per_atom": -1.966, "energy_above_hull_meV_per_atom": 46, "band_gap_eV": 0.81, "gap_is_direct": false, "least_direct_gap_eV": 1.06, "density_g_per_cm3": 3.58, "volume_Å3_per_atom": 9.48, "magnetic_order": "ferromagnetic", "kind_of_order_is_decided_in_this_method": false, "net_moment_μB_per_formula_unit": 2.0, "dimensions_of_bonding": 2, "is_polar": false, "nearest_neighbours_Å": {"O–H": 1.0, "V–O": 1.78}, "neighbours": {"V": "6 O at 1.78 to 1.98 Å [VO₆ octahedron, uneven bonds, angles 79 to 101°]", "O1": "2 V at 1.78 Å (180° apart)", "O2": "1 H at 1.60 Å (bonded to another atom) and 3 V (1 at 1.95 and 2 at 1.98 Å)", "O3": "1 H at 1.00 Å and 2 V at 1.94 Å (V–O–V 101°)", "H": "1 O at 1.00 Å, facing 1 O at 1.60 Å (O–H···O 171°)"}, "shortest_distances_of_other_pairs_Å": {"V–V": 2.99}, "lowest_mixture_of_other_formulas": [{"formula": "VO(OH)2", "space_group": "C2/c", "share_of_atoms": 0.667, "formation_energy_eV_per_atom": -1.782, "structure_is_from": "the Materials Project"}, {"formula": "VO2", "space_group": "P2_1/c", "share_of_atoms": 0.333, "formation_energy_eV_per_atom": -2.473, "structure_is_from": "our own calculations"}], "energy_above_that_mixture_meV_per_atom": 46}, "measured": ["Measured on V2H2O5 (C2/m): optical gap 1.2 eV (nanostructure, absorption onset from reflectance)."], "structure": {"cell": {"a": 11.591, "b": 2.995, "c": 4.919, "beta": 92.39}, "sites": [["V", "4i", 0.1441, 0, 0.8905], ["O", "2a", 0, 0, 0], ["O", "4i", 0.3116, 0, 0.8629], ["O", "4i", 0.3698, 0, 0.3604], ["H", "4i", 0.3558, 0, 0.5601]], "relaxed_in": "r²SCAN+U+rVV10 (U = 1 eV on V)", "before_relaxation": {"source": "a calculated one from the Materials Project", "space_group": "C2/m", "cell": {"a": 11.839, "b": 3.06, "c": 5.021, "beta": 90.51}, "sites": [["V", "4i", 0.1459, 0, 0.8939], ["O", "2a", 0, 0, 0], ["O", "4i", 0.3125, 0, 0.8604], ["O", "4i", 0.3669, 0, 0.3537], ["H", "4i", 0.3543, 0, 0.5528]]}}, "notes_on_the_results": {"notes": ["Through its 6 O, V shares edges with 4 V, and a corner with 1 V (V–O–V 180°).", "The strongest bonds, judged by their lengths, form layers, and the shortest contact between those is O–H at 1.60 Å. Between atoms other than H it is O–O at 2.59 Å.", "The relaxed crystal is itself among the listed phases, one from the Materials Project, and the Materials Project or the COD lists a sample in its space group.", "The magnetic order is undecided, since the lowest states are too close to rank with confidence.", "The gap depends on the order: in r²SCAN+U+rVV10 and on the same k-points, another state, with opposed spins and no net moment, has a gap that is 0.11 eV wider.", "Occupations of the d shells' natural orbitals, out of 1 for each spin, with U = 1 eV on V: V, majority 0.97, 0.37, 0.29, 0.25, 0.23 and minority 0.31, 0.28, 0.18, 0.17, 0.09.", "The electrons with a U may settle in several states, and this is the lowest that a search found in this cell.", "The band gap is indirect, from a point near k = (0.31, 0.24, 0.46) to a point near k = (1, 0.44, 0). Both edges of the gap belong to the majority spin. The least direct gap within one spin lies at a point near k = (1, 0.33, −0.5). Here k is in the reciprocal axes of the conventional cell."]}, "run_times": {"relaxation_and_ground_state": ["r²SCAN+U+rVV10 single point, 10 runs (9 atoms): from 7 s (60 k-points, spin-polarised, light settings) to 17 s (240 k-points, spin-polarised, light settings) on 4 vCPUs (AMD EPYC), summing to 1.9 min.", "r²SCAN+U+rVV10 single point, 12 runs (spin-polarised): from 7 s (18 atoms, 120 k-points, light settings) to 16 s (36 atoms, 60 k-points, light settings) on 16 vCPUs, summing to 1.9 min.", "r²SCAN+U+rVV10 search for the lowest filling of the orbitals, 2 runs (9 atoms, 36 k-points, spin-polarised, light settings): 10 to 22 s each on 4 vCPUs (AMD EPYC).", "r²SCAN+U+rVV10 relaxation, 6 runs (spin-polarised): from 14 s (9 atoms, 480 k-points, 2 steps) to 43 s (36 atoms, 160 k-points, 2 steps) on 16 vCPUs (AMD EPYC), summing to 2.6 min.", "r²SCAN+U+rVV10 single point with band energies, 2 runs (9 atoms, 640 k-points, spin-polarised): 11 s (bands at 32 k-points) and 15 s (bands at 356 k-points) on 16 vCPUs (AMD EPYC).", "Together these used 88 vCPU-minutes."]}}